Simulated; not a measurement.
{"formula": "Sc4Pt2AgGa", "space_group": "R-3m", "property": "electric field gradients and quadrupole couplings", "method": {"name": "r²SCAN", "program": "dft", "known_error": "These runs use's own PAW data, which differ from the ground state's."}, "notes": ["The gradients are for atoms at rest. Vzz is the tensor's principal value of largest size. A coupling is the size of eQVzz/h, for the isotope's tabulated quadrupole moment Q (Stone, IAEA, INDC(NDS)-0833, 2021). A site's number counts its element's sites in the structure's order.", "Spin–orbit coupling is left out, which can move the gradients at and beside Pt. In our tests it moved some heavy elements' by next to nothing, and Bi's in Bi₂Se₃ by over half.", "We haven't compared a gradient at Pt with measurement, so the known error doesn't cover it."], "caution": "Some of these results are doubtful; see the notes after them.", "structure": {"cell": {"a": 4.7, "c": 23.094}, "sites": [["Sc", "6c", 0, 0, 0.1253], ["Sc", "6c", 0, 0, 0.3756], ["Pt", "6c", 0, 0, 0.2491], ["Ag", "3a", 0, 0, 0], ["Ga", "3b", 0, 0, 0.5]], "relaxed_in": "r²SCAN", "starting_structure": "a calculated one from the Alexandria database"}, "values": {"sites": {"Sc1": {"Vzz_1e21_V_per_m2": -0.12, "asymmetry": 0.0, "isotope": "45Sc", "quadrupole_coupling_size_MHz": 0.634, "highest_NQR_line_MHz": 0.136}, "Sc2": {"Vzz_1e21_V_per_m2": 0.02}, "Pt": {"Vzz_1e21_V_per_m2": -0.51, "asymmetry": 0.0, "Vzz_axis": "along c (towards a neighbouring Sc)"}, "Ag": {"Vzz_1e21_V_per_m2": -1.02, "asymmetry": 0.0}, "Ga": {"Vzz_1e21_V_per_m2": -0.31, "asymmetry": 0.0, "isotope": "69Ga", "quadrupole_coupling_size_MHz": 1.26, "highest_NQR_line_MHz": 0.632}}}, "ground_state": {"method": "r²SCAN", "program": "dft", "energy_above_hull_meV_per_atom": 33, "magnetic_order": "none"}, "notes_on_the_results": {"notes": ["At Pt, a coarser mesh of k-points changes the gradient by 5%.", "By Löwdin's projections in the DFT code, Pt's d orbitals hold 9.00 electrons, and dxy + dx²−y² − (dxz + dyz)/2 − dz² is 0.00, with z along the axis of Vzz. These counts move charge from anions to cations, so they compare only between sites with like neighbours, and to about 0.03 electron. A positive imbalance makes Vzz more positive, but uneven p orbitals, which aren't counted, often outweigh it.", "The gradient at Pt is what is left of large parts that cancel.", "At Sc1, Sc2, Ag and Ga, a coarser mesh of k-points may change the gradient by up to a quarter, or by 0.04 × 10²¹ V/m² where it is small.", "At Sc2 the asymmetry comes out as 0.00, and 45Sc's coupling and highest NQR line as 0.109 and 0.023 MHz. Only Vzz is given as a value, and it shows only that the gradient is near zero, since in a metal so small a one may be mostly the k-mesh's noise."]}, "run_times": {"this_property": ["r²SCAN single point with electric field gradients (8 atoms, 2,916 k-points): 93 s on 4 vCPUs (Intel Xeon).", "r²SCAN single point with electric field gradients on a coarser k-mesh as a check (8 atoms, 1,372 k-points): 60 s on 4 vCPUs (Intel Xeon).", "r²SCAN single point (8 atoms, 784 k-points): 22 s on 4 vCPUs (AMD EPYC).", "Together these used 12 vCPU-minutes."]}}